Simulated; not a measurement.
{"formula": "RbNp2Br7", "space_group": "Cmmm", "property": "relaxed structure and formation energy", "method": {"name": "r²SCAN+rVV10", "program": "dft", "known_error": "On compounds of Pa to Cm in our tests, with or without rVV10, it missed over 50 measured formation enthalpies by 0.07 to 0.08 eV per atom and 147 volumes by 2.2% on average."}, "notes": ["A learned potential took the relaxation's first steps, and DFT finished it. No distortion of lower symmetry was looked for, except any that an order of spins or orbitals brings, so the crystal may be unstable against one.", "The values with spin–orbit coupling rest on a further run, with no atom moved and the spins started along c. All the others leave it out. With Pa to Cm we haven't tested the coupling's effect on the formation energy against measurement, and it can differ much between functionals and between programs.", "The hull is built from a list of measured and predicted phases of these elements, in the same method. Most of those were relaxed by a learned potential and then loosely by DFT, which in a few left the potential's cell as it was.", "In our tests the cohesive energies of Th to Cm missed by up to 1 eV per atom.", "A label such as Rb1 counts that element's sites, in the structure's order.", "The formation energy is relative to bcc Rb, α-Np and solid Br₂.", "Our list of phases has no other structure of this formula, so none was compared.", "A partly filled 5f shell has several states in r²SCAN, and a calculation can end in one that is up to 0.1 eV per atom above the lowest, with another gap and another ranking of the magnetic orders. An order of the 5f electrons can distort a crystal far more here than it really does: in our tests it strained a cubic one by 3.5%.", "The moments on neptunium are the spins alone, without the orbital moment, which opposes the spin and is usually as large or larger. The real moments on neptunium, and their order, may be quite different, or they may vanish.", "Neptunium has no stable isotope, so this crystal is radioactive.", "r²SCAN+rVV10 can choose the wrong magnetic order, or give one to a crystal that really has none."], "caution": "Some of these results are doubtful; see the notes after them.", "structure": {"cell": {"a": 9.101, "b": 14.059, "c": 11.306}, "sites": [["Rb", "2a", 0, 0, 0], ["Rb", "2d", 0, 0, 0.5], ["Np", "8n", 0, 0.3042, 0.2503], ["Br", "4i", 0, 0.3417, 0], ["Br", "4j", 0, 0.252, 0.5], ["Br", "4l", 0, 0.5, 0.3416], ["Br", "16r", 0.1892, 0.1318, 0.2268]], "relaxed_in": "r²SCAN+rVV10", "before_relaxation": {"source": "a calculated one from the Alexandria database", "space_group": "Cmmm", "cell": {"a": 9.194, "b": 14.868, "c": 5.744}, "sites": [["Rb", "2a", 0, 0, 0], ["Np", "4j", 0, 0.304, 0.5], ["Br", "2c", 0.5, 0, 0.5], ["Br", "4i", 0, 0.2945, 0], ["Br", "8q", 0.1869, 0.139, 0.5]]}}, "values": {"formation_energy_eV_per_atom": -1.91, "energy_above_hull_meV_per_atom": 70, "cohesive_energy_eV_per_atom": 4.01, "band_gap_eV": 1.68, "gap_is_direct": false, "least_direct_gap_eV": 1.71, "density_g_per_cm3": 5.14, "volume_Å3_per_atom": 36.16, "magnetic_order": "ferromagnetic", "kind_of_order_is_decided_in_this_method": false, "net_moment_μB_per_formula_unit": 8.0, "formation_energy_with_spin_orbit_eV_per_atom": -1.86, "band_gap_with_spin_orbit_eV": 1.59, "dimensions_of_bonding": 3, "is_polar": false, "nearest_neighbours_Å": {"Np–Br": 2.88, "Rb–Br": 3.54}, "neighbours": {"Rb1": "8 Br at 3.60 Å", "Rb2": "10 Br (2 at 3.54 and 8 at 3.99 Å, the nearest two 180° apart)", "Np": "7 Br at 2.88 to 2.98 Å [distorted NpBr₇ pentagonal bipyramid]", "Br1 and Br3": "2 Np at 2.88 to 2.94 Å (139 to 159° apart)", "Br2": "2 Np at 2.92 Å (151° apart) and 1 Rb at 3.54 Å", "Br4": "2 Np at 2.98 Å (107° apart) and 2 Rb at 3.60 and 3.99 Å"}, "lowest_mixture_of_other_formulas": [{"formula": "NpBr3", "space_group": "P6_3/m", "share_of_atoms": 0.6, "formation_energy_eV_per_atom": -1.952, "structure_is_from": "the Materials Project"}, {"formula": "Rb2NpBr5", "space_group": "Pnma", "share_of_atoms": 0.4, "formation_energy_eV_per_atom": -2.021, "structure_is_by_analogy": true}], "energy_above_that_mixture_meV_per_atom": 70}, "notes_on_the_results": {"notes": ["The crystal's relaxation began in space group Cmmm with 10 atoms in the primitive cell, and didn't keep that symmetry.", "Through its 7 Br, Np shares edges with 2 Np, and corners with 3 Np. That count leaves out Rb.", "The magnetic order is undecided, since the lowest states are too close to rank with confidence.", "The gap depends on the order: in r²SCAN+rVV10 and on the same k-points, another state, with opposed spins and no net moment, has a gap that is 0.08 eV wider.", "The band gap is indirect, from the zone-boundary point k = (0, 1, 0) to Γ. Both edges of the gap belong to the majority spin. The least direct gap within one spin lies at Γ. r²SCAN puts the filled 5f levels of neptunium too high and the empty ones too low, so the real gap may be much wider than r²SCAN's, as it was by 1.5 to 2 eV in our tests of three dioxides. Here k is in the reciprocal axes of the conventional cell."]}, "run_times": {"relaxation_and_ground_state": ["The learned potential PET-OMat, first guess at the structure, which DFT may not use (10 atoms): 9 s on 4 vCPUs (AMD EPYC).", "r²SCAN+rVV10 single point, 10 runs (spin-polarised): from 72 s (10 atoms, 48 k-points, light settings) to 2.0 min (20 atoms, 12 k-points, light settings) on 4 vCPUs (Intel Xeon), summing to 16 min.", "r²SCAN+rVV10 single point, 18 runs (spin-polarised): from 19 s (20 atoms, 16 k-points, light settings) to 11 min (20 atoms, 60 k-points) on 16 vCPUs, summing to 39 min.", "r²SCAN+rVV10 relaxation, 11 runs (spin-polarised): from 35 s (10 atoms, 128 k-points, 2 steps) to 27 min (40 atoms, 9 k-points, 9 steps) on 16 vCPUs, summing to 76 min.", "r²SCAN+rVV10 relaxation, 2 runs (40 atoms, 32 k-points, spin-polarised): 51 min (2 steps) and 88 min (16 steps) on 32 vCPUs (Intel Xeon).", "r²SCAN+rVV10 relaxation, with its SCF unconverged, 2 runs (40 atoms, 32 k-points, spin-polarised): 8.7 to 21 min each on 16 vCPUs (Intel Xeon).", "r²SCAN+rVV10 single point, with its SCF unconverged (40 atoms, 8 k-points, spin-polarised, light settings): 6.0 min on 16 vCPUs (Intel Xeon).", "r²SCAN+rVV10 single point with band energies, 3 runs (20 atoms, spin-polarised): from 3.9 min (16 k-points, bands at 10 k-points) to 23 min (60 k-points, bands at 40 k-points) on 16 vCPUs (Intel Xeon), summing to 41 min.", "r²SCAN+rVV10+SOC single point with band energies (20 atoms, 16 k-points, bands at 10 k-points): 11 min on 16 vCPUs (Intel Xeon).", "Together these used 130 vCPU-hours."]}}